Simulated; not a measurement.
{"formula": "Ag2TeSe", "space_group": "Cm", "property": "Seebeck coefficient against doping and temperature", "of": {"carriers": "holes"}, "method": {"name": "Boltzmann equation at a constant relaxation time, on r²SCAN's bands with spin–orbit coupling and without rVV10", "program": "The DFT code and BoltzTraP2 26.3.1", "known_error": "In our tests on six undoped semimetals at 300 K, it had the wrong sign in four, and missed the measured coefficients by 9 to 177 μV/K. In later tests with the DFT code on ScAs and WSi₂, whose bands overlap by over 1 eV, it had the right signs, and missed their small coefficients by up to 7 μV/K. Our only test on a doped crystal whose bands overlap by over 0.1 eV in r²SCAN was Cu₃SbSe₄, which is really a semiconductor, and there it missed measured coefficients by up to 340 μV/K."}, "notes": ["Each mass is that of one parabolic band with as many holes and the same conductivity or Seebeck coefficient. Those are of the holes alone, and count the undoped crystal's own among them.", "The values without an axis are for grains of all orientations side by side. In so low a symmetry the axes are the conductivity's principal ones, which are found anew at each doping and temperature.", "While one sign of carrier conducts, the coefficient depends on how the relaxation time changes with energy, and not on its length. The second set of values has scattering in proportion to the density of states, which in doped crystals missed measurements by more, nearly always falling short, and sometimes had the wrong sign. Among undoped semimetals it had the measured sign in CoSi, NbP, NbAs, TaAs and ScAs, but on r²SCAN's bands not in Fe₂VAl.", "Doping only moves the Fermi level in the static crystal's bands, which is crude at 10²¹ per cm³. Phonon drag and polarons are left out, and whether the crystal can be so doped or so heated isn't calculated.", "The remaining notes are on the crystal's structure and ground state.", "r²SCAN+rVV10 puts Cu's and Ag's filled d levels too high, so such a compound's gap is typically 0.6 to 1.1 eV too narrow, and can close."], "caution": "Some of these results are doubtful; see the notes after them.", "values": {"net_doping_per_cm3": [1e+18, 1e+19, 1e+20, 1e+21], "seebeck_coefficient_microvolt_per_K": {"300 K": [-10, -10, -10, -8], "600 K": [-19, -19, -19, -8], "900 K": [-25, -25, -24, -6]}, "seebeck_coefficient_with_scattering_by_density_of_states_microvolt_per_K": {"300 K": [-7, -7, -8, -10], "600 K": [-13, -13, -14, -12], "900 K": [-16, -16, -17, -10]}, "seebeck_coefficient_by_axis_microvolt_per_K": {"best conducting": {"300 K": [-26, -26, -27, 11], "600 K": [-51, -51, -52, 23], "900 K": [-72, -72, -73, -64]}, "second": {"300 K": [12, 12, 12, -33], "600 K": [24, 24, 24, -51], "900 K": [37, 37, 37, 37]}, "third": {"300 K": [5, 5, 5, -2], "600 K": [13, 13, 13, 7], "900 K": [25, 25, 26, 22]}}, "conductivity_over_relaxation_time_1e18_per_ohm_m_s": {"300 K": [86, 86, 84, 70], "600 K": [86, 86, 85, 73], "900 K": [88, 88, 87, 78]}, "conductivity_over_relaxation_time_by_axis_1e18_per_ohm_m_s": {"best conducting": {"300 K": [140, 140, 130, 88], "600 K": [140, 140, 140, 88], "900 K": [150, 150, 140, 91]}, "second": {"300 K": [71, 71, 72, 75], "600 K": [71, 71, 73, 82], "900 K": [72, 72, 74, 90]}, "third": {"300 K": [44, 44, 45, 47], "600 K": [45, 45, 45, 50], "900 K": [46, 46, 46, 53]}}, "undoped_seebeck_coefficient_microvolt_per_K": {"300 K": -10, "600 K": -19, "900 K": -25}, "undoped_seebeck_coefficient_with_scattering_by_density_of_states_microvolt_per_K": {"300 K": -7, "600 K": -13, "900 K": -16}, "undoped_seebeck_coefficient_by_axis_microvolt_per_K": {"best conducting": {"300 K": -26, "600 K": -51, "900 K": -72}, "second": {"300 K": 12, "600 K": 24, "900 K": 37}, "third": {"300 K": 5, "600 K": 13, "900 K": 25}}, "undoped_conductivity_over_relaxation_time_1e18_per_ohm_m_s": {"300 K": 86, "600 K": 86, "900 K": 88}, "undoped_conductivity_over_relaxation_time_by_axis_1e18_per_ohm_m_s": {"best conducting": {"300 K": 140, "600 K": 140, "900 K": 150}, "second": {"300 K": 71, "600 K": 71, "900 K": 72}, "third": {"300 K": 44, "600 K": 45, "900 K": 46}}, "undoped_carriers_of_each_sign_per_cm3": {"300 K": 6.9e+20, "600 K": 7.2e+20, "900 K": 7.8e+20}, "fermi_level_below_the_valence_band_top_eV": {"300 K": [0.39, 0.39, 0.4, 0.53], "600 K": [0.39, 0.39, 0.4, 0.53], "900 K": [0.39, 0.39, 0.4, 0.53]}, "conductivity_mass_in_electron_masses": {"300 K": [0.61, 0.61, 0.62, 0.72], "600 K": [0.63, 0.63, 0.64, 0.73], "900 K": [0.66, 0.66, 0.67, 0.74]}, "seebeck_mass_in_electron_masses": {"300 K": [0.62, 0.62, 0.62, 0.79], "600 K": [0.66, 0.66, 0.67, 0.83], "900 K": [0.72, 0.72, 0.73, 0.88]}, "overlap_of_these_bands_eV": 0.69}, "structure": {"cell": {"a": 8.129, "b": 4.551, "c": 5.925, "beta": 105.25}, "sites": [["Ag", "2a", 0, 0, 0], ["Ag", "2a", 0.1098, 0, 0.5674], ["Te", "2a", 0.343, 0, 0.0748], ["Se", "2a", 0.4321, 0, 0.5435]], "relaxed_in": "r²SCAN+rVV10", "starting_structure": "a calculated one from the Alexandria database"}, "ground_state": {"method": "r²SCAN+rVV10", "program": "dft", "energy_above_hull_meV_per_atom": 104, "magnetic_order": "none"}, "notes_on_the_results": {"notes": ["The undoped crystal's own electrons and holes change the coefficient by 10 μV/K or more up to 10²¹ per cm³ at 300 K, up to 10²¹ at 600 K and up to 10²¹ at 900 K, and the second set's often at heavier doping and lower temperature too. Those values, of which some even have their sign reversed, hang on the overlap, and on giving electrons and holes the same relaxation time. r²SCAN can close a real gap. HSE06 gives these bands no gap.", "The bands have an overlap of 0.69 eV, against an overlap of 0.73 eV without spin–orbit coupling. A narrow gap or an overlap can change much with the method, and these results with it.", "Within 0.3 eV of their top, the valence bands have maxima at Γ (one valley).", "BoltzTraP2 interpolated the bands from 639 k-points that symmetry leaves distinct, and misses further points in and around the overlap by about 10 meV.", "If the real crystal has a gap, even HSE06 may leave it too narrow or closed, since the structure was relaxed without one, which can move the bonds that set it.", "The undoped values hang on the overlap, and the coefficient above all on the assumption that electrons and holes have the same relaxation time.", "No doping that was calculated gives the coefficient the carriers' own sign, so they have no power factor."]}, "run_times": {"this_property": ["r²SCAN single point (4 atoms, 100 k-points): 9 s on 4 vCPUs (AMD EPYC).", "r²SCAN single point (4 atoms, 2,160 k-points): 17 s on 16 vCPUs (AMD EPYC).", "r²SCAN single point with band energies, 2 runs (4 atoms, 450 k-points): 13 s (bands at 516 k-points) and 27 s (bands at 1,926 k-points) on 16 vCPUs (AMD EPYC).", "r²SCAN single point with band energies, 2 runs (4 atoms, 450 k-points): 16 s (bands at 41 k-points) and 16 s (bands at 37 k-points) on 4 vCPUs (AMD EPYC).", "r²SCAN+SOC single point with band energies, 3 runs (4 atoms, 486 k-points): from 27 s (bands at 114 k-points) to 49 s (bands at 266 k-points) on 16 vCPUs, summing to 1.9 min.", "BoltzTraP2, band interpolation and Boltzmann transport (4 atoms, 12 bands, 639 irreducible k-points): 12 s on 4 vCPUs (Intel Xeon).", "BoltzTraP2, band interpolation and search for valleys (4 atoms, 12 bands, 639 irreducible k-points): 7 s on 4 vCPUs (Intel Xeon).", "Together these used 50 vCPU-minutes."]}}